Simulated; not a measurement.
{"formula": "BiAlTeCl4", "space_group": "I-4", "property": "infrared spectrum", "method": {"name": "r²SCAN+rVV10, from the harmonic vibrations at Γ and the Born charges, with the response to a field in r²SCAN", "program": "dft", "known_error": "In our tests of r²SCAN on 200 measured infrared and Raman lines of 41 crystals, half of the frequencies were within 1.6% and nine in ten within 7%, soft ones worst, but no intensity was compared with a measurement."}, "notes": ["By symmetry, the optical modes are 21A, seen in Raman spectra alone; and 20B + 20E, seen in both Raman and infrared spectra.", "Only a few kinds of bond are examined in naming a mode's motion, so it may also stretch others.", "The lines are at their harmonic, transverse frequencies. Stability away from Γ wasn't calculated. Intensities are areas, averaged over directions and for a mole of the formula as it's written. A relative one has the largest as 100, and is null where symmetry forbids the line. Brackets give the direction of the field that is absorbed. Only the main shares of the kinetic energy are given.", "The remaining notes are on the crystal's structure and ground state.", "Without spin–orbit coupling, the gap in r²SCAN+rVV10 of a compound of Pb, Bi or Po can be far wider than the real one, as it is in PbTe and Bi₂Te₃.", "With spin–orbit coupling a gap in r²SCAN+rVV10 is usually too narrow, so it needn't be nearer the real one than the gap without."], "caution": "Some of these results are doubtful; see the notes after them.", "values": {"infrared_active_lines": 40, "strongest_line_cm-1": 511, "its_intensity_km_per_mol": 480, "total_intensity_km_per_mol": 1839, "highest_polar_longitudinal_frequency_cm-1": 529, "lines": [{"frequency_cm-1": 28, "symmetry": "A", "relative_intensity": null, "raman_active": true, "kinetic_energy": "Bi 49%, Cl 27%, Te 23%", "motion": "turns Bi₄Te₄ groups"}, {"frequency_cm-1": 28, "symmetry": "E (⊥ c)", "relative_intensity": 0, "raman_active": true, "kinetic_energy": "Bi 46%, Te 26%, Cl 26%", "motion": "turns Bi₄Te₄ groups"}, {"frequency_cm-1": 30, "symmetry": "B (∥ c)", "relative_intensity": 0, "raman_active": true, "kinetic_energy": "Cl 78%", "motion": "turns AlCl₄ groups"}, {"frequency_cm-1": 42, "symmetry": "E (⊥ c)", "relative_intensity": 2, "raman_active": true, "kinetic_energy": "Cl 64%, Bi 23%"}, {"frequency_cm-1": 43, "symmetry": "A", "relative_intensity": null, "raman_active": true, "kinetic_energy": "Cl 88%"}, {"frequency_cm-1": 48, "symmetry": "A", "relative_intensity": null, "raman_active": true, "kinetic_energy": "Cl 80%", "motion": "turns AlCl₄ groups"}, {"frequency_cm-1": 50, "symmetry": "B (∥ c)", "relative_intensity": 0, "raman_active": true, "kinetic_energy": "Cl 64%", "motion": "shifts AlCl₄ groups"}, {"frequency_cm-1": 50, "symmetry": "E (⊥ c)", "relative_intensity": 5, "raman_active": true, "kinetic_energy": "Cl 71%, Bi 17%"}, {"frequency_cm-1": 53, "symmetry": "A", "relative_intensity": null, "raman_active": true, "kinetic_energy": "Bi 67%, Te 23%", "motion": "bends Bi₄Te₄ groups"}, {"frequency_cm-1": 53, "symmetry": "B (∥ c)", "relative_intensity": 1, "raman_active": true, "kinetic_energy": "Bi 63%, Te 25%", "motion": "bends Bi₄Te₄ groups"}, {"frequency_cm-1": 55, "symmetry": "E (⊥ c)", "relative_intensity": 0, "raman_active": true, "kinetic_energy": "Cl 45%, Bi 32%, Te 19%"}, {"frequency_cm-1": 59, "symmetry": "A", "relative_intensity": null, "raman_active": true, "kinetic_energy": "Cl 74%", "motion": "shifts AlCl₄ groups"}, {"frequency_cm-1": 60, "symmetry": "B (∥ c)", "relative_intensity": 0, "raman_active": true, "kinetic_energy": "Cl 87%", "motion": "turns AlCl₄ groups"}, {"frequency_cm-1": 62, "symmetry": "E (⊥ c)", "relative_intensity": 2, "raman_active": true, "kinetic_energy": "Cl 64%, Bi 23%"}, {"frequency_cm-1": 65, "symmetry": "B (∥ c)", "relative_intensity": 1, "raman_active": true, "kinetic_energy": "Bi 55%, Cl 28%, Te 15%", "motion": "bends Bi₄Te₄ groups"}, {"frequency_cm-1": 69, "symmetry": "B (∥ c)", "relative_intensity": 4, "raman_active": true, "kinetic_energy": "Cl 75%"}, {"frequency_cm-1": 74, "symmetry": "A", "relative_intensity": null, "raman_active": true, "kinetic_energy": "Cl 57%, Bi 23%", "motion": "shifts AlCl₄ groups"}, {"frequency_cm-1": 74, "symmetry": "E (⊥ c)", "relative_intensity": 9, "raman_active": true, "kinetic_energy": "Cl 78%", "motion": "shifts AlCl₄ groups"}, {"frequency_cm-1": 76, "symmetry": "E (⊥ c)", "relative_intensity": 2, "raman_active": true, "kinetic_energy": "Cl 86%"}, {"frequency_cm-1": 84, "symmetry": "A", "relative_intensity": null, "raman_active": true, "kinetic_energy": "Bi 42%, Cl 40%", "motion": "bends Bi₄Te₄ groups"}, {"frequency_cm-1": 89, "symmetry": "A", "relative_intensity": null, "raman_active": true, "kinetic_energy": "Cl 92%", "motion": "turns AlCl₄ groups"}, {"frequency_cm-1": 89, "symmetry": "B (∥ c)", "relative_intensity": 0, "raman_active": true, "kinetic_energy": "Cl 91%"}, {"frequency_cm-1": 94, "symmetry": "E (⊥ c)", "relative_intensity": 0, "raman_active": true, "kinetic_energy": "Cl 91%"}, {"frequency_cm-1": 100, "symmetry": "B (∥ c)", "relative_intensity": 0, "raman_active": true, "kinetic_energy": "Cl 87%"}, {"frequency_cm-1": 100, "symmetry": "A", "relative_intensity": null, "raman_active": true, "kinetic_energy": "Cl 86%"}, {"frequency_cm-1": 120, "symmetry": "A", "relative_intensity": null, "raman_active": true, "kinetic_energy": "Te 70%, Bi 24%", "motion": "stretches Bi–Te antisymmetrically"}, {"frequency_cm-1": 121, "symmetry": "E (⊥ c)", "relative_intensity": 4, "raman_active": true, "kinetic_energy": "Cl 42%, Te 36%, Bi 20%"}, {"frequency_cm-1": 123, "symmetry": "E (⊥ c)", "relative_intensity": 8, "raman_active": true, "kinetic_energy": "Cl 47%, Te 35%, Bi 16%"}, {"frequency_cm-1": 124, "symmetry": "B (∥ c)", "relative_intensity": 10, "raman_active": true, "kinetic_energy": "Cl 54%, Te 31%"}, {"frequency_cm-1": 131, "symmetry": "A", "relative_intensity": null, "raman_active": true, "kinetic_energy": "Cl 72%, Te 18%", "motion": "bends AlCl₄ groups"}, {"frequency_cm-1": 132, "symmetry": "B (∥ c)", "relative_intensity": 2, "raman_active": true, "kinetic_energy": "Cl 46%, Te 39%"}, {"frequency_cm-1": 134, "symmetry": "A", "relative_intensity": null, "raman_active": true, "kinetic_energy": "Te 57%, Bi 22%, Cl 18%", "motion": "stretches Bi–Te antisymmetrically"}, {"frequency_cm-1": 134, "symmetry": "B (∥ c)", "relative_intensity": 0, "raman_active": true, "kinetic_energy": "Te 65%, Bi 25%", "motion": "stretches Bi–Te antisymmetrically"}, {"frequency_cm-1": 138, "symmetry": "E (⊥ c)", "relative_intensity": 9, "raman_active": true, "kinetic_energy": "Cl 48%, Te 34%, Bi 16%"}, {"frequency_cm-1": 144, "symmetry": "E (⊥ c)", "relative_intensity": 0, "raman_active": true, "kinetic_energy": "Te 52%, Bi 25%, Cl 21%", "motion": "stretches Bi–Te"}, {"frequency_cm-1": 144, "symmetry": "B (∥ c)", "relative_intensity": 0, "raman_active": true, "kinetic_energy": "Cl 76%", "motion": "bends AlCl₄ groups"}, {"frequency_cm-1": 149, "symmetry": "A", "relative_intensity": null, "raman_active": true, "kinetic_energy": "Cl 73%, Te 17%", "motion": "bends AlCl₄ groups"}, {"frequency_cm-1": 150, "symmetry": "E (⊥ c)", "relative_intensity": 0, "raman_active": true, "kinetic_energy": "Cl 41%, Te 36%, Bi 18%"}, {"frequency_cm-1": 153, "symmetry": "A", "relative_intensity": null, "raman_active": true, "kinetic_energy": "Te 52%, Cl 24%, Bi 22%", "motion": "stretches Bi–Te symmetrically"}, {"frequency_cm-1": 153, "symmetry": "B (∥ c)", "relative_intensity": 0, "raman_active": true, "kinetic_energy": "Te 53%, Bi 31%, Cl 16%", "motion": "stretches Bi–Te"}, {"frequency_cm-1": 164, "symmetry": "E (⊥ c)", "relative_intensity": 5, "raman_active": true, "kinetic_energy": "Cl 78%, Al 15%", "motion": "bends AlCl₄ groups"}, {"frequency_cm-1": 166, "symmetry": "B (∥ c)", "relative_intensity": 0, "raman_active": true, "kinetic_energy": "Cl 81%, Al 17%", "motion": "bends AlCl₄ groups"}, {"frequency_cm-1": 169, "symmetry": "A", "relative_intensity": null, "raman_active": true, "kinetic_energy": "Cl 83%", "motion": "bends AlCl₄ groups"}, {"frequency_cm-1": 173, "symmetry": "B (∥ c)", "relative_intensity": 0, "raman_active": true, "kinetic_energy": "Cl 83%, Al 16%", "motion": "bends AlCl₄ groups"}, {"frequency_cm-1": 174, "symmetry": "E (⊥ c)", "relative_intensity": 5, "raman_active": true, "kinetic_energy": "Cl 84%", "motion": "bends AlCl₄ groups"}, {"frequency_cm-1": 181, "symmetry": "A", "relative_intensity": null, "raman_active": true, "kinetic_energy": "Cl 83%", "motion": "bends AlCl₄ groups"}, {"frequency_cm-1": 193, "symmetry": "B (∥ c)", "relative_intensity": 12, "raman_active": true, "kinetic_energy": "Cl 84%, Al 15%", "motion": "bends AlCl₄ groups"}, {"frequency_cm-1": 194, "symmetry": "E (⊥ c)", "relative_intensity": 0, "raman_active": true, "kinetic_energy": "Cl 86%", "motion": "bends AlCl₄ groups"}, {"frequency_cm-1": 198, "symmetry": "A", "relative_intensity": null, "raman_active": true, "kinetic_energy": "Cl 89%", "motion": "bends AlCl₄ groups"}, {"frequency_cm-1": 344, "symmetry": "E (⊥ c)", "relative_intensity": 3, "raman_active": true, "kinetic_energy": "Cl 100%", "motion": "stretches Al–Cl symmetrically"}, {"frequency_cm-1": 346, "symmetry": "B (∥ c)", "relative_intensity": 0, "raman_active": true, "kinetic_energy": "Cl 100%", "motion": "stretches Al–Cl symmetrically"}, {"frequency_cm-1": 346, "symmetry": "A", "relative_intensity": null, "raman_active": true, "kinetic_energy": "Cl 100%", "motion": "stretches Al–Cl symmetrically"}, {"frequency_cm-1": 451, "symmetry": "E (⊥ c)", "relative_intensity": 97, "raman_active": true, "kinetic_energy": "Al 64%, Cl 36%", "motion": "stretches Al–Cl antisymmetrically"}, {"frequency_cm-1": 452, "symmetry": "B (∥ c)", "relative_intensity": 0, "raman_active": true, "kinetic_energy": "Al 63%, Cl 36%", "motion": "stretches Al–Cl antisymmetrically"}, {"frequency_cm-1": 465, "symmetry": "A", "relative_intensity": null, "raman_active": true, "kinetic_energy": "Al 65%, Cl 35%", "motion": "stretches Al–Cl antisymmetrically"}, {"frequency_cm-1": 473, "symmetry": "B (∥ c)", "relative_intensity": 66, "raman_active": true, "kinetic_energy": "Al 67%, Cl 33%", "motion": "stretches Al–Cl antisymmetrically"}, {"frequency_cm-1": 474, "symmetry": "E (⊥ c)", "relative_intensity": 19, "raman_active": true, "kinetic_energy": "Al 67%, Cl 32%", "motion": "stretches Al–Cl antisymmetrically"}, {"frequency_cm-1": 474, "symmetry": "A", "relative_intensity": null, "raman_active": true, "kinetic_energy": "Al 67%, Cl 33%", "motion": "stretches Al–Cl antisymmetrically"}, {"frequency_cm-1": 511, "symmetry": "E (⊥ c)", "relative_intensity": 100, "raman_active": true, "kinetic_energy": "Al 67%, Cl 33%", "motion": "stretches Al–Cl antisymmetrically"}, {"frequency_cm-1": 512, "symmetry": "A", "relative_intensity": null, "raman_active": true, "kinetic_energy": "Al 67%, Cl 33%", "motion": "stretches Al–Cl antisymmetrically"}, {"frequency_cm-1": 519, "symmetry": "B (∥ c)", "relative_intensity": 9, "raman_active": true, "kinetic_energy": "Al 68%, Cl 32%", "motion": "stretches Al–Cl antisymmetrically"}]}, "structure": {"cell": {"a": 12.208, "c": 11.465}, "sites": [["Bi", "8g", 0.0581, 0.1652, 0.1242], ["Al", "8g", 0.0728, 0.2997, 0.4576], ["Te", "8g", 0.0556, 0.1585, 0.8612], ["Cl", "8g", 0.0487, 0.1366, 0.3877], ["Cl", "8g", 0.0781, 0.6326, 0.5142], ["Cl", "8g", 0.112, 0.6477, 0.1848], ["Cl", "8g", 0.1845, 0.2947, 0.6028]], "relaxed_in": "r²SCAN+rVV10", "starting_structure": "a measured one from the Crystallography Open Database"}, "ground_state": {"method": "r²SCAN+rVV10", "program": "dft", "energy_above_hull_meV_per_atom": 10, "magnetic_order": "none"}, "notes_on_the_results": {"notes": ["The second strongest line, at 451 cm⁻¹, is 97% as strong as the strongest, so a small error could make them change places.", "The Born charges, as means over directions and each element's atoms, are 2.75 for Bi, 2.89 for Al, −0.56 for Te and −1.27 for Cl. A line's dipole needn't follow from the mean Born charges, since their principal values run from 2.01 to 3.81 for Bi, from 2.04 to 3.55 for Al, from −0.94 to −0.03 for Te and from −2.62 to −0.51 for Cl.", "Spin–orbit coupling more than halves the gap in r²SCAN+rVV10, so these values, which leave it out, may be far off."]}, "run_times": {"this_property": ["r²SCAN+rVV10 finite-difference Γ-point phonons with their ground state (28 atoms, 3×3×3 k-mesh): 7.5 min on 16 vCPUs (AMD EPYC).", "r²SCAN DFPT permittivity and Born charges with their ground state (28 atoms, 3×3×3 k-mesh, further k-points of its own for the field's response): 4 s on one H100 GPU.", "Together these used 2.0 vCPU-hours and 4 s of an H100."]}}